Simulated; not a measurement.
{"formula": "K3Zn2F7", "space_group": "I4/mmm", "property": "point defect", "of": {"defect": "Cu on Zn's site"}, "method": {"name": "r²SCAN supercell at one k-point, searched from several starting structures in PBEsol, corrected for its size, and set against HSE06's band edges", "program": "VASP 6.6.1, with our DFT code for the band edges and the permittivity, and pydefect 0.10.1 for the correction", "known_error": "Twenty-four acceptors' levels were 0.26 eV from measured ones on average, and mostly too deep; formation energies were 0.5 eV off for Schottky and Frenkel pairs, nearly all in halides, and a like calculation of neutral oxygen vacancies was 0.8 eV off."}, "notes": ["Charges from +1 to −3 were calculated, in a supercell of 108 atoms whose images lie 12.1 Å apart. There, at one mean-value k-point, away from Γ, VASP relaxed 17 defect structures with PBEsol, and then, with r²SCAN, the best at each charge that the defect held. A relaxation stops, often at its first step in the second functional, once it is predicted to gain under 4 meV more in the first or 8 meV in the second, and that gain is counted. One that runs out of steps may have up to 50 meV left. The size correction (after Kumagai and Oba) uses a static permittivity of 5.9 to 8.2 by axis.", "Each charge's spin was chosen at a k-point that splits degenerate levels, and in PBEsol unless another came close there, so a higher one may be the true one. Only the nearest neighbours are listed, so longer bonds may be left out.", "The remaining notes are on the crystal's structure and ground state.", "The gap of a halide in r²SCAN is typically 25 to 35% too narrow, by our tests."], "caution": "Some of these results are doubtful; see the notes after them.", "structure": {"cell": {"a": 4.05, "c": 21.085}, "sites": [["K", "2a", 0, 0, 0], ["K", "4e", 0, 0, 0.1844], ["Zn", "4e", 0, 0, 0.4035], ["F", "2b", 0, 0, 0.5], ["F", "4e", 0, 0, 0.3083], ["F", "8g", 0, 0.5, 0.0949]], "relaxed_in": "r²SCAN", "starting_structure": "a measured one from the Crystallography Open Database"}, "values": {"stable_charges": null, "transition_levels": null, "formation_energy_with_fermi_level_at_valence_band_top_eV": null, "formation_energy_with_fermi_level_in_mid_gap_eV": null}, "ground_state": {"method": "r²SCAN", "program": "our DFT code", "energy_above_hull_meV_per_atom": 0, "magnetic_order": "none"}, "notes_on_the_results": {"notes": ["The band edges are HSE06's, by our DFT code, 6.6 eV apart. Aligned by the mean electrostatic potential, HSE06's valence-band top lies 1.32 eV below r²SCAN's, and its conduction-band bottom 0.42 eV above r²SCAN's, whose gap is 4.89 eV with the supercell's settings. Unless it is said below, a deep level stays put while those edges move, so its depth changes by that edge's shift.", "The defect's levels aren't settled, since at a charge of +1 a run didn't finish or didn't settle.", "The study goes on without counting those runs of the defect, so none of the numbers below is settled. As the Fermi level rises through the gap, the defect's charge goes from +1 to 0, then −1. (+1/0) lies 1.84 eV above the valence-band top and 4.78 eV below the conduction-band bottom. (0/−1) lies 4.88 eV above the valence-band top and 1.74 eV below the conduction-band bottom. A missing state could only deepen the acceptor level.", "At a charge of −1, it has 6 F at 2.14 to 2.21 Å, where Zn had 6 F at 2.01 to 2.04 Å. At a charge of 0, with one unpaired electron and 79% of the atoms' spin on one Cu, it has 6 F at 1.91 to 2.07 Å, where Zn had 6 F at 2.01 to 2.04 Å. At a charge of +1, with two unpaired electrons and 55% of the atoms' spin on one Cu, it has 6 F at 1.92 Å, where Zn had 6 F at 2.01 to 2.04 Å.", "Formation energy, not settled: 0.16 eV with the Fermi level in mid-gap (−1.68 eV at the valence-band top and −1.59 eV at the conduction-band bottom), under the conditions of growth that favour the defect most, with chemical potentials, counted from the elements at 0 K, of 0.00 eV for Cu and −2.21 eV for Zn, in equilibrium with solid K₃Cu₂F₇ (structure by analogy). Where the energy is below zero, the defect would form until it had moved the Fermi level.", "At a charge of +1 the defect can capture an electron from the conduction-band bottom, which frees 4.78 eV. Its luminescence isn't settled, since its levels aren't, so these numbers are only for information. The atoms then move, by 2.1 amu^½ Å in mass-weighted distance, and give 1.34 eV to phonons, so the emission peaks at 3.45 eV. Of that relaxation, 0.54 eV is the correction for the cell's size, mostly for the ions' polarisation beyond it. The motion and its forces are only those within the cell. By the forces that set off that motion, the phonons' mean energy is 57 meV, and so the Huang–Rhys factor is 23. That makes the band 0.65 eV wide at half its height in the cold, and 0.73 eV at 300 K. The two states' parabolas cross 2.2 eV up, which is the classical barrier to capture without light. Any error in HSE06's gap passes into these energies.", "At a charge of +1 at least one starting structure didn't settle, or rearranged the whole cell, and is left out. Where Cu has a partly filled d or f shell, its levels are less sure, since r²SCAN misplaces such a shell."]}, "run_times": {"this_property": ["Our DFT code, r²SCAN single point (12 atoms, 64 k-points): 5 s on 4 vCPUs (Intel Xeon 6975P-C).", "Our DFT code, HSE06 single point with band energies (12 atoms, 49 k-points, bands at 2 k-points): 28 s on 16 vCPUs (AMD EPYC).", "Our DFT code, r²SCAN single point with band energies (12 atoms, 147 k-points, bands at 4 k-points): 5 s on 4 vCPUs (Intel Xeon 6975P-C).", "Our DFT code, r²SCAN DFPT Γ-point phonons, permittivity and Born charges with their ground state (12 atoms, 64 k-points, further k-points of its own for the field's response): 53 s on 4 vCPUs (Intel Xeon 6975P-C).", "pydefect, finite-size charge corrections, 16 runs: 2 to 4 s each on 4 vCPUs (AMD EPYC), summing to 49 s.", "Its runs, timed or not, include those on the perfect crystal, and any on an element, but not those behind its hull of competing phases."]}}